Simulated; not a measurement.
{"formula": "MnGaAl", "space_group": "P4_2/mmc", "property": "magnetic moments under pressure", "method": {"name": "r²SCAN, from cells of slightly less and more volume with the shape and atoms relaxed, at 0 K", "program": "dft", "known_error": "In our tests of r²SCAN on three strongly magnetic metals, the net moment's fall with pressure was within 12% of the measured one in two of them, but three times too small in YFe₂, and in 29 crystals whose d ln m/d ln V was 1 or more, another meta-GGA found no magnetic order in half, and typically differed by a factor of two in the rest."}, "notes": ["r²SCAN can give V, Cr or Mn moments that are too large, or that the real metal lacks, and may then make it far too soft. In one test, on ten metals in which a third or more of the atoms were of those elements and had at least 1 μB, three bulk moduli were 24 to 43% below the measured ones, and the rest within 18%.", "The remaining notes are on the crystal's structure and ground state.", "r²SCAN can give a metal moments that are too large, or that the real one lacks, and can choose the wrong order."], "values": {"log_moment_slope_with_log_volume": 1.46, "hydrostatic_bulk_modulus_GPa": 89.9}, "structure": {"cell": {"a": 4.305, "c": 5.275}, "sites": [["Mn", "2e", 0, 0, 0.25], ["Ga", "2c", 0, 0.5, 0], ["Al", "2d", 0, 0.5, 0.5]], "relaxed_in": "r²SCAN", "starting_structure": "a calculated one from the Alexandria database"}, "ground_state": {"method": "r²SCAN", "program": "dft", "energy_above_hull_meV_per_atom": 61, "magnetic_order": "antiferromagnetic"}, "notes_on_the_results": {"notes": ["With 2% less and more volume (steps of 0.02 in ln V), and the shape and atoms relaxed, in the same magnetic order, the pressure changes by +1.89 and −1.71 GPa, which is a bulk modulus of 89.9 GPa. Each 1% of volume changes a by 0.40% and c by 0.19%.", "The integral of the spin density's size, which is 0.95 μB per atom, changes by −2.90% when squeezed and by +2.95% when stretched, so d ln m/d ln V is 1.46."]}, "run_times": {"this_property": ["r²SCAN relaxation in a fixed cell, 5 runs (12 atoms, 432 k-points, spin-polarised, 1 step): 10 to 14 s each on 16 vCPUs (AMD EPYC), summing to 63 s."]}}